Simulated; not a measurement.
{"material": "amorphous SiO₂/largely crystalline HfO₂ with an oxide layer of 50% Ge and 50% Zr", "family": "dipole layers between amorphous silica and largely crystalline hafnia", "design": {"dopant": "Ge", "codopant": "Zr", "share": 50}, "added_cations_1e14_per_cm2": {"Ge": 3.63, "Zr": 3.63}, "method": "Learned potentials made this structure. NEP89 quenched the two films, and PET-MAD relaxed them, and then, with every mass set to 25 u, melted the middle of the stack at 5000 K, held it at 3200 K for 4.5 ps, cooled it to 1400 K in 9 ps and then to 100 K, and relaxed it. r²SCAN at 500 eV (PAW, Γ point, dipole correction) then relaxed it for up to 12 steps, towards 0.12 eV/Å. Atoms tagged 0 stayed where the potentials put them, and those tagged 2 moved as one body. The undoped stacks' and crystalline oxides' values were calculated beforehand in the DFT code, with the same PAW files. A threshold shift is the vacuum step of a blank, which is the same stack with a layer of HfO₂, less this stack's.", "check_against_measurements": "This method missed its check: for six elements, differences between mean shifts were 0.32 V off, where 0.25 was allowed and predicting no change gives 0.44. That supports a large change's direction, and not its size. The other quantities are unchecked. No measured shift was compared for Ge. No measured shift was compared for Zr.", "limits": "There is no silicon channel, gate metal or fixed charge, and the layer was put at the interface by hand. The potentials have no explicit long-range electrostatics. PET-MAD's energies favour large dipoles more than r²SCAN's do, so it probably exaggerates differences between layers. The slab's free faces can set its gap. The melt's height is fixed by an assumed volume for each oxide, which the added thickness mostly repeats.", "note": "This is one small glass. Its step scatters from glass to glass by 0.6 to 1.2 V, depending on the layer, so only the mean of many is a prediction. A state's shares are as the DFT code divides it among the atoms, and another division would give other shares.", "zero_of_the_shifts": "The blank only adds HfO₂ to HfO₂, which should shift nothing, yet its vacuum step lies 0.26 ± 0.05 V from that of the stack with no layer, for an unknown cause. So the zero of these shifts is unsure by about that much, and those from the blank were mostly more negative than the measured ones. This layer's mean shift is negative from the blank and positive from the stack with no layer, so the calculation doesn't show which way it moves a threshold.", "threshold_shift_of_all_cells_V": {"mean": -0.046, "standard_error": 0.062, "cells": 127, "mean_from_the_stack_with_no_layer": 0.218}, "r2SCAN": {"vacuum_step_hafnia_less_silica_eV": -0.954, "slab_gap_eV": 3.456, "highest_filled_state_shares": {"Si": 0.0, "O": 0.95, "Hf": 0.05, "Zr": 0.0, "Ge": 0.0}, "lowest_empty_state_shares": {"Si": 0.01, "O": 0.5, "Hf": 0.12, "Zr": 0.18, "Ge": 0.19}, "threshold_shift_V": -1.068, "largest_force_left_eV_per_angstrom": 0.114, "dopants": {"Ge": {"effective_coordination_number": 4.02, "oxygen_bond_angstrom": 1.762, "share_of_its_oxygens_on_Si": 0.23, "share_of_its_oxygens_on_Hf": 0.54}, "Zr": {"effective_coordination_number": 5.07, "oxygen_bond_angstrom": 2.067, "share_of_its_oxygens_on_Si": 0.38, "share_of_its_oxygens_on_Hf": 0.62}}, "Si_O_Si_bridges": 42, "oxygens_on_one_Si": 12, "O_O_bonds": 0}, "structure_from_the_learned_potentials": {"cell_angstrom": [10.5, 10.5, 29.0], "elements": "Si O O Si O O Si O O O O O O O O O O O Si Si O Si O O O O Si Si O O Si O O Si Si O Si O Si Si O O O O Si Si O O O O O O O Si Si O O O Si Si Si O O Si O O O Si O O O Si O Hf Hf O Hf O O O Hf O O Hf O O O O O O Hf Hf Hf O O O O Hf O Hf Hf O O Hf Hf O O Hf O Hf Hf O Hf O Hf O Hf O O O O O Hf O O Hf O O O Hf O O O O O O O O O O O Hf O Hf O O Zr Ge O O O O Ge O O Zr O O Ge O Ge O O O O Zr Zr O", "tags": "110110010111001001101111011001000100010100000111100100100011011010001010111222122112212221121211222211121221122221121111221122121121211221221112111111111111111111111111", "positions_angstrom": [[2.813, 9.835, 10.999], [2.977, 6.51, 9.826], [6.627, 9.704, 5.354], [7.186, 10.286, 11.634], [7.689, 7.264, 9.968], [6.718, 4.893, 7.548], [4.509, 2.993, 8.261], [5.88, 2.943, 9.131], [7.6, 8.615, 7.646], [0.27, 1.339, 12.323], [1.084, 0.37, 15.509], [3.962, 9.828, 9.847], [5.556, 5.339, 5.211], [1.045, 4.351, 5.872], [0.383, 7.367, 9.905], [8.348, 3.036, 8.211], [1.243, 9.675, 5.485], [7.567, 4.715, 10.138], [1.435, 6.279, 10.421], [0.204, 8.68, 6.262], [3.137, 8.682, 12.067], [5.251, 0.55, 13.834], [2.78, 0.718, 11.829], [9.239, 9.38, 9.752], [4.457, 6.346, 7.331], [5.78, 0.213, 12.345], [5.814, 6.002, 13.382], [7.862, 9.688, 6.431], [9.864, 2.401, 6.174], [0.681, 4.921, 10.032], [4.021, 10.445, 8.371], [7.293, 3.114, 5.763], [2.915, 6.08, 5.238], [0.693, 3.354, 9.775], [3.371, 5.82, 8.393], [4.822, 3.277, 6.682], [7.117, 3.914, 8.792], [6.814, 9.751, 10.127], [1.555, 5.878, 6.127], [9.422, 2.05, 11.727], [3.652, 4.265, 8.811], [3.831, 10.454, 5.25], [1.917, 5.953, 7.709], [3.85, 1.557, 8.46], [6.113, 4.17, 6.209], [1.767, 1.932, 12.063], [8.479, 6.106, 12.411], [9.83, 2.652, 10.287], [3.744, 1.033, 14.072], [1.891, 1.73, 6.103], [5.171, 9.845, 7.389], [1.882, 2.737, 10.671], [8.015, 0.734, 6.92], [0.844, 2.901, 6.608], [7.508, 6.071, 11.039], [9.223, 9.119, 5.753], [2.683, 10.059, 7.535], [0.941, 3.118, 8.222], [0.246, 8.887, 9.458], [7.804, 8.741, 9.301], [2.395, 0.167, 6.049], [1.594, 5.73, 14.512], [5.196, 9.699, 14.769], [8.362, 2.306, 6.741], [1.363, 9.738, 10.247], [4.749, 7.971, 5.332], [0.517, 7.113, 5.87], [4.431, 6.442, 5.716], [7.914, 9.146, 12.523], [0.293, 8.938, 7.869], [8.149, 1.094, 11.586], [5.069, 9.499, 5.79], [6.271, 1.713, 14.395], [3.7, 0.032, 18.524], [9.927, 9.958, 15.966], [3.688, 9.084, 21.97], [4.805, 7.336, 22.258], [6.17, 0.333, 23.731], [5.544, 6.959, 17.266], [3.686, 5.589, 21.97], [4.803, 0.335, 22.256], [2.106, 3.67, 16.175], [5.582, 3.785, 20.237], [7.469, 9.078, 23.359], [3.688, 2.087, 21.968], [10.317, 7.414, 20.05], [8.938, 5.582, 21.97], [6.214, 2.079, 21.772], [8.613, 0.329, 23.781], [7.683, 7.198, 19.671], [6.218, 1.82, 19.716], [2.22, 9.083, 23.363], [9.302, 5.69, 19.41], [3.364, 3.837, 23.782], [2.089, 3.055, 13.238], [7.795, 3.571, 15.731], [8.613, 3.827, 23.78], [4.802, 3.838, 22.256], [8.618, 7.331, 23.787], [7.465, 2.078, 23.357], [2.966, 10.293, 15.438], [4.828, 3.733, 16.045], [6.582, 7.07, 14.33], [2.217, 2.085, 23.358], [8.476, 7.868, 13.916], [0.921, 3.835, 23.732], [8.939, 9.078, 21.969], [0.772, 9.118, 19.521], [0.163, 8.786, 17.448], [10.057, 7.33, 22.262], [10.053, 3.83, 22.257], [0.968, 9.074, 21.779], [7.468, 5.579, 23.359], [7.555, 0.31, 19.948], [6.745, 9.038, 19.779], [3.369, 7.337, 23.789], [0.566, 2.068, 19.699], [5.007, 7.397, 19.988], [10.038, 3.87, 20.142], [4.999, 0.086, 20.146], [6.216, 9.077, 21.775], [6.176, 7.331, 23.732], [3.668, 3.39, 17.649], [2.683, 8.679, 19.238], [6.171, 3.833, 23.73], [2.217, 5.586, 23.362], [9.928, 2.579, 17.742], [0.964, 2.079, 21.774], [7.694, 4.841, 18.736], [6.054, 5.6, 19.536], [6.215, 5.58, 21.774], [2.152, 6.602, 17.197], [0.966, 5.579, 21.776], [10.319, 5.428, 17.575], [8.618, 0.923, 16.038], [3.363, 0.336, 23.781], [8.937, 2.078, 21.966], [3.82, 9.044, 16.993], [0.926, 7.33, 23.737], [0.922, 0.335, 23.732], [6.151, 9.602, 17.947], [3.739, 7.224, 18.171], [10.172, 0.301, 20.111], [10.053, 0.329, 22.257], [6.511, 4.515, 13.81], [6.048, 6.17, 11.782], [6.059, 8.575, 16.262], [6.12, 3.282, 15.082], [8.001, 8.811, 15.67], [1.514, 6.352, 12.012], [4.261, 5.991, 13.671], [4.369, 2.028, 18.861], [0.563, 3.879, 17.168], [1.711, 3.36, 18.51], [10.371, 3.728, 15.228], [0.768, 7.099, 15.939], [2.27, 8.258, 14.936], [1.889, 0.614, 19.137], [1.505, 3.993, 14.538], [9.112, 3.275, 12.74], [8.331, 2.319, 16.952], [10.267, 8.605, 14.545], [6.96, 2.29, 17.929], [3.426, 1.134, 16.835], [4.181, 5.156, 18.509], [8.738, 4.626, 14.072], [2.733, 7.186, 13.294], [9.432, 6.26, 14.954]]}, "structure_after_r2SCAN": {"cell_angstrom": [10.5, 10.5, 29.0], "elements": "Si O O Si O O Si O O O O O O O O O O O Si Si O Si O O O O Si Si O O Si O O Si Si O Si O Si Si O O O O Si Si O O O O O O O Si Si O O O Si Si Si O O Si O O O Si O O O Si O Hf Hf O Hf O O O Hf O O Hf O O O O O O Hf Hf Hf O O O O Hf O Hf Hf O O Hf Hf O O Hf O Hf Hf O Hf O Hf O Hf O O O O O Hf O O Hf O O O Hf O O O O O O O O O O O Hf O Hf O O Zr Ge O O O O Ge O O Zr O O Ge O Ge O O O O Zr Zr O", "tags": "110110010111001001101111011001000100010100000111100100100011011010001010111222122112212221121211222211121221122221121111221122121121211221221112111111111111111111111111", "positions_angstrom": [[2.798, 9.864, 10.952], [2.958, 6.492, 9.826], [6.627, 9.704, 5.354], [7.224, 10.215, 11.624], [7.752, 7.241, 9.947], [6.718, 4.893, 7.548], [4.509, 2.993, 8.261], [5.879, 2.947, 9.128], [7.6, 8.615, 7.646], [0.349, 1.33, 12.284], [1.156, 0.231, 15.554], [3.966, 9.771, 9.819], [5.556, 5.339, 5.211], [1.045, 4.351, 5.872], [0.429, 7.457, 10.009], [8.348, 3.036, 8.211], [1.243, 9.675, 5.485], [7.583, 4.7, 10.133], [1.406, 6.256, 10.405], [0.204, 8.68, 6.262], [2.991, 8.691, 12.034], [5.275, 0.425, 13.793], [2.869, 0.803, 11.668], [9.241, 9.404, 9.732], [4.457, 6.346, 7.331], [5.806, 0.125, 12.302], [5.851, 5.939, 13.353], [7.862, 9.688, 6.431], [9.864, 2.401, 6.174], [0.55, 4.981, 9.916], [4.021, 10.445, 8.371], [7.293, 3.114, 5.763], [2.915, 6.08, 5.238], [0.645, 3.394, 9.758], [3.371, 5.82, 8.393], [4.822, 3.277, 6.682], [7.117, 3.914, 8.792], [6.826, 9.712, 10.114], [1.555, 5.878, 6.127], [9.465, 1.992, 11.71], [3.652, 4.265, 8.811], [3.831, 10.454, 5.25], [1.917, 5.953, 7.709], [3.85, 1.557, 8.46], [6.113, 4.17, 6.209], [1.828, 1.964, 12.008], [8.535, 6.065, 12.383], [9.83, 2.608, 10.263], [3.738, 0.83, 13.985], [1.891, 1.73, 6.103], [5.171, 9.845, 7.389], [1.859, 2.894, 10.692], [8.015, 0.734, 6.92], [0.844, 2.901, 6.608], [7.557, 6.058, 11.028], [9.223, 9.119, 5.753], [2.683, 10.059, 7.535], [0.941, 3.118, 8.222], [0.256, 8.938, 9.458], [7.825, 8.725, 9.291], [2.395, 0.167, 6.049], [1.651, 5.641, 14.486], [5.28, 9.581, 14.724], [8.362, 2.306, 6.741], [1.355, 9.861, 10.181], [4.749, 7.971, 5.332], [0.517, 7.113, 5.87], [4.431, 6.442, 5.716], [7.934, 9.052, 12.494], [0.293, 8.938, 7.869], [8.213, 1.004, 11.605], [5.069, 9.499, 5.79], [6.262, 1.62, 14.34], [3.843, -0.192, 18.445], [9.983, 9.84, 15.924], [3.827, 8.862, 21.881], [4.945, 7.114, 22.17], [6.31, 0.111, 23.642], [5.67, 6.76, 17.24], [3.826, 5.367, 21.882], [4.942, 0.113, 22.167], [2.166, 3.52, 16.119], [5.728, 3.574, 20.131], [7.608, 8.856, 23.271], [3.827, 1.865, 21.88], [10.447, 7.201, 19.964], [9.078, 5.36, 21.882], [6.354, 1.857, 21.684], [8.752, 0.107, 23.692], [7.795, 6.987, 19.595], [6.343, 1.617, 19.618], [2.36, 8.861, 23.274], [9.406, 5.479, 19.364], [3.503, 3.614, 23.694], [2.226, 2.984, 13.237], [7.823, 3.474, 15.664], [8.752, 3.605, 23.691], [4.942, 3.615, 22.168], [8.757, 7.108, 23.698], [7.605, 1.856, 23.268], [3.015, 10.119, 15.39], [4.854, 3.615, 15.97], [6.646, 6.966, 14.324], [2.357, 1.863, 23.27], [8.539, 7.791, 13.89], [1.061, 3.613, 23.644], [9.079, 8.856, 21.881], [0.906, 8.91, 19.453], [0.241, 8.612, 17.384], [10.196, 7.108, 22.173], [10.192, 3.608, 22.168], [1.108, 8.852, 21.69], [7.607, 5.357, 23.271], [7.675, 0.078, 19.838], [6.844, 8.824, 19.696], [3.509, 7.115, 23.7], [0.678, 1.843, 19.623], [5.12, 7.181, 19.915], [10.153, 3.641, 20.059], [5.123, -0.113, 20.076], [6.356, 8.854, 21.686], [6.315, 7.108, 23.644], [3.742, 3.175, 17.589], [2.808, 8.463, 19.165], [6.311, 3.611, 23.642], [2.357, 5.363, 23.274], [10.001, 2.387, 17.632], [1.104, 1.857, 21.686], [7.821, 4.632, 18.632], [6.172, 5.393, 19.421], [6.355, 5.358, 21.686], [2.228, 6.417, 17.143], [1.105, 5.357, 21.688], [10.42, 5.248, 17.536], [8.718, 0.846, 15.805], [3.503, 0.114, 23.692], [9.077, 1.856, 21.878], [3.908, 8.811, 16.895], [1.066, 7.108, 23.649], [1.061, 0.113, 23.643], [6.164, 9.438, 17.892], [3.833, 6.998, 18.11], [10.29, 0.08, 20.021], [10.193, 0.107, 22.168], [6.532, 4.44, 13.748], [6.098, 6.169, 11.765], [6.109, 8.401, 16.211], [6.151, 3.194, 15.004], [8.061, 8.684, 15.673], [1.515, 6.165, 11.996], [4.295, 5.985, 13.631], [4.504, 1.817, 18.767], [0.643, 3.698, 17.121], [1.804, 3.144, 18.443], [10.423, 3.634, 15.16], [0.82, 6.978, 15.945], [2.284, 8.126, 14.899], [2.026, 0.393, 19.082], [1.566, 3.911, 14.503], [9.143, 3.226, 12.703], [8.41, 2.176, 16.809], [10.311, 8.541, 14.475], [7.06, 2.049, 17.807], [3.525, 0.932, 16.778], [4.274, 4.936, 18.445], [8.784, 4.549, 14.06], [2.718, 7.11, 13.225], [9.492, 6.18, 14.928]]}, "run_times": ["melt and quench of 2 cells with the learned potential PET-MAD, 64 runs (168 atoms): 2,109 to 6,136 s each on 4 vCPUs (AMD EPYC, Intel Xeon).", "r²SCAN relaxation, 128 runs (168 atoms): 109 to 1,569 s each on 16 vCPUs (AMD EPYC, Intel Xeon).", "HSE06 single point, 4 runs (168 atoms): 424 to 1,477 s each on 16 vCPUs (AMD EPYC, Intel Xeon)."]}